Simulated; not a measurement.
{"formula": "CaAlH5", "space_group": "P2_1/c", "property": "electric field gradients and quadrupole couplings", "method": {"name": "r²SCAN", "program": "dft", "known_error": "In our tests on 74 crystals, 83 quadrupole couplings of various elements lay typically 10% from the measured ones, and within 25% four times in five, though small ones can be far off."}, "notes": ["The gradients are for atoms at rest. Vzz is the tensor's principal value of largest size. A coupling is the size of eQVzz/h, for the isotope's tabulated quadrupole moment Q (Stone, IAEA, INDC(NDS)-0833, 2021). A site's number counts its element's sites in the structure's order.", "Our tests had no ²H.", "The remaining notes are on the crystal's structure and ground state.", "The gap in r²SCAN is typically 20 to 30% too narrow, by our tests."], "caution": "Some of these results are doubtful; see the notes after them.", "structure": {"cell": {"a": 8.309, "b": 6.901, "c": 12.346, "beta": 128.4}, "sites": [["Ca", "4e", 0.1595, 0.2296, 0.3497], ["Ca", "4e", 0.2815, 0.7693, 0.0433], ["Al", "4e", 0.2863, 0.2196, 0.6579], ["Al", "4e", 0.3059, 0.6921, 0.3106], ["H", "4e", 0.0612, 0.2137, 0.6308], ["H", "4e", 0.111, 0.7115, 0.1395], ["H", "4e", 0.1503, 0.5639, 0.3359], ["H", "4e", 0.1957, 0.6135, 0.8373], ["H", "4e", 0.2356, 0.057, 0.5381], ["H", "4e", 0.2281, 0.0979, 0.0461], ["H", "4e", 0.3842, 0.0296, 0.7875], ["H", "4e", 0.389, 0.1444, 0.3027], ["H", "4e", 0.4531, 0.6965, 0.7759], ["H", "4e", 0.4961, 0.6951, 0.4826]], "relaxed_in": "r²SCAN", "starting_structure": "a measured one from the Crystallography Open Database"}, "values": {"sites": {"Ca1": {"Vzz_1e21_V_per_m2": -0.83, "asymmetry": 0.3, "isotope": "43Ca", "quadrupole_coupling_size_MHz": 0.815, "highest_NQR_line_MHz": 0.173}, "Ca2": {"Vzz_1e21_V_per_m2": -0.57, "asymmetry": 0.55, "isotope": "43Ca", "quadrupole_coupling_size_MHz": 0.567, "highest_NQR_line_MHz": 0.118}, "Al1": {"Vzz_1e21_V_per_m2": -1.97, "asymmetry": 0.37, "Vzz_axis": "at 17° to the line to its nearest atom, an H", "isotope": "27Al", "quadrupole_coupling_size_MHz": 6.99, "highest_NQR_line_MHz": 2.04}, "Al2": {"Vzz_1e21_V_per_m2": -2.12, "asymmetry": 0.74, "Vzz_axis": "towards a neighbouring H", "isotope": "27Al", "quadrupole_coupling_size_MHz": 7.52, "highest_NQR_line_MHz": 2.08}, "H1": {"Vzz_1e21_V_per_m2": 0.79, "asymmetry": 0.46, "isotope": "2H", "quadrupole_coupling_size_MHz": 0.055, "highest_NQR_line_MHz": 0.047}, "H2": {"Vzz_1e21_V_per_m2": 0.59, "asymmetry": 0.84, "isotope": "2H", "quadrupole_coupling_size_MHz": 0.041, "highest_NQR_line_MHz": 0.039}, "H3": {"Vzz_1e21_V_per_m2": 0.48, "asymmetry": 0.13, "isotope": "2H", "quadrupole_coupling_size_MHz": 0.033, "highest_NQR_line_MHz": 0.026}, "H4": {"Vzz_1e21_V_per_m2": 0.59, "asymmetry": 0.15, "isotope": "2H", "quadrupole_coupling_size_MHz": 0.041, "highest_NQR_line_MHz": 0.032}, "H5": {"Vzz_1e21_V_per_m2": 0.76, "asymmetry": 0.56, "isotope": "2H", "quadrupole_coupling_size_MHz": 0.053, "highest_NQR_line_MHz": 0.047}, "H6": {"Vzz_1e21_V_per_m2": 0.78, "asymmetry": 0.35, "isotope": "2H", "quadrupole_coupling_size_MHz": 0.054, "highest_NQR_line_MHz": 0.045}, "H7": {"Vzz_1e21_V_per_m2": 0.94, "asymmetry": 0.28, "isotope": "2H", "quadrupole_coupling_size_MHz": 0.065, "highest_NQR_line_MHz": 0.053}, "H8": {"Vzz_1e21_V_per_m2": 0.57, "asymmetry": 0.46, "isotope": "2H", "quadrupole_coupling_size_MHz": 0.039, "highest_NQR_line_MHz": 0.034}, "H9": {"Vzz_1e21_V_per_m2": 0.96, "asymmetry": 0.44, "isotope": "2H", "quadrupole_coupling_size_MHz": 0.066, "highest_NQR_line_MHz": 0.057}, "H10": {"Vzz_1e21_V_per_m2": 0.79, "asymmetry": 0.44, "isotope": "2H", "quadrupole_coupling_size_MHz": 0.055, "highest_NQR_line_MHz": 0.047}}}, "ground_state": {"method": "r²SCAN", "program": "dft", "energy_above_hull_meV_per_atom": 0, "magnetic_order": "none"}, "notes_on_the_results": {"notes": ["By Löwdin's projections, Al1's p orbital along the axis of Vzz holds 0.69 electrons, and the two across it 0.58 each on average; Al2's p orbital along the axis of Vzz holds 0.71 electrons, and the two across it 0.60 each on average. These counts move charge from anions to cations, so they compare only between sites with like neighbours, and to about 0.03 electron. In our tests an imbalance of under 0.2 electron followed the gradient poorly.", "Where the asymmetry is near 1, Vzz's sign and axis say little."]}, "run_times": {"this_property": ["r²SCAN single point with electric field gradients (56 atoms, 72 k-points): 9 s on 16 vCPUs (AMD EPYC).", "r²SCAN single point (56 atoms, 72 k-points): 16 s on 16 vCPUs (AMD EPYC).", "Together these used 6.7 vCPU-minutes."]}}